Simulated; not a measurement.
{"formula": "Ga2GeO5", "space_group": "Pnnm", "property": "band gap under pressure", "method": {"name": "r²SCAN, from cells of slightly less and more volume with the shape and atoms relaxed, at 0 K", "program": "dft", "known_error": "In our tests of r²SCAN on nine mostly stiff crystals without moments, the gap's dE/d ln V was on average 1.0 eV from the measured one and its dE/dP 7 meV per GPa, though a soft crystal's error per GPa can be many times that."}, "notes": ["The remaining notes are on the crystal's structure and ground state.", "The gap in r²SCAN is typically 20 to 30% too narrow, by our tests."], "values": {"gap_slope_with_pressure_meV_per_GPa": 36.2, "gap_slope_with_log_volume_eV": -4.83, "least_direct_gap_slope_with_log_volume_eV": -4.83, "hydrostatic_bulk_modulus_GPa": 133}, "structure": {"cell": {"a": 8.12, "b": 8.286, "c": 5.842}, "sites": [["Ga", "4e", 0, 0, 0.2437], ["Ga", "4g", 0.1304, 0.3601, 0], ["Ge", "4g", 0.2464, 0.7511, 0], ["O", "4g", 0.0741, 0.1367, 0], ["O", "4g", 0.1003, 0.5983, 0], ["O", "4g", 0.4309, 0.638, 0], ["O", "8h", 0.2289, 0.8732, 0.2439]], "relaxed_in": "r²SCAN", "starting_structure": "a calculated one from the Materials Cloud three-dimensional crystals database, as copied in the data set Massive Atomic Diversity"}, "ground_state": {"method": "r²SCAN", "program": "dft", "energy_above_hull_meV_per_atom": 14, "band_gap_eV": 3.29, "magnetic_order": "none"}, "notes_on_the_results": {"notes": ["With 2% less and more volume (steps of 0.02 in ln V), and the shape and atoms relaxed, the pressure changes by +2.80 and −2.54 GPa, which is a bulk modulus of 133 GPa. Each 1% of volume changes a by 0.48%, b by 0.34% and c by 0.18%.", "The r²SCAN gap changes by +98 meV when squeezed and by −95 meV when stretched, so dE/d ln V is −4.83 eV and dE/dP is 36.2 meV per GPa.", "The gap stays direct, so the least direct gap has nearly the same slope."]}, "run_times": {"this_property": ["r²SCAN relaxation in a fixed cell, 6 runs (32 atoms, 120 k-points): from 30 s (3 steps) to 87 s (6 steps) on 16 vCPUs, summing to 6.6 min.", "r²SCAN single point with band energies, 3 runs (32 atoms, 24 k-points): from 8 s (bands at 30 k-points) to 25 s (bands at 46 k-points) on 16 vCPUs (AMD EPYC), summing to 46 s.", "Together these used 2.0 vCPU-hours."]}}